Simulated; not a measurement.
{"formula": "K2LiBP2O8", "space_group": "P2_1/c", "property": "Bader charges", "method": {"name": "r²SCAN, with Bader's analysis of the density", "program": "our DFT code", "known_error": "In our tests on over 100 crystals, our DFT code's and VASP's mean charges of an element differed by 0.01 e in the median, and by about 0.3 e at most, in perchlorates, where our DFT code's match a calculation with all the electrons."}, "notes": ["A Bader charge is not an oxidation state: in a salt it's usually smaller, and in an alloy it also counts how the atoms share the space.", "Our own script averages the atoms' charges, and gives any maximum of the density on a bond between two like atoms of a non-metal or metalloid to those atoms.", "The remaining notes are on the crystal's structure and ground state.", "The gap in r²SCAN is typically 20 to 30% too narrow, by our tests."], "structure": {"cell": {"a": 8.344, "b": 8.8, "c": 12.331, "beta": 127.24}, "sites": [["K", "4e", 0.062, 0.2231, 0.0879], ["K", "4e", 0.2745, 0.7245, 0.3213], ["Li", "4e", 0.1912, 0.0834, 0.8811], ["B", "4e", 0.4656, 0.5864, 0.1249], ["P", "4e", 0.2074, 0.077, 0.3914], ["P", "4e", 0.4714, 0.6057, 0.6713], ["O", "4e", 0.0647, 0.0069, 0.2525], ["O", "4e", 0.1275, 0.2177, 0.4135], ["O", "4e", 0.2618, 0.5499, 0], ["O", "4e", 0.2956, 0.5569, 0.53], ["O", "4e", 0.3234, 0.0714, 0.7904], ["O", "4e", 0.41, 0.1259, 0.4187], ["O", "4e", 0.4459, 0.5404, 0.7794], ["O", "4e", 0.4498, 0.7187, 0.1905]], "relaxed_in": "r²SCAN", "starting_structure": "a calculated one from the Materials Project"}, "values": {"mean_charges_e": {"K": 0.88, "Li": 0.91, "B": 2.46, "P": 3.87, "O": -1.61}, "mean_basin_volumes_Å3": {"K": 19.7, "Li": 3.1, "B": 1.1, "P": 2.8, "O": 16.2}}, "ground_state": {"method": "r²SCAN", "program": "our DFT code", "energy_above_hull_meV_per_atom": 0, "magnetic_order": "none"}, "run_times": {"this_property": ["Our DFT code, r²SCAN single point with Bader charges (56 atoms, 54 k-points): 44 s on 16 vCPUs (AMD EPYC)."]}}